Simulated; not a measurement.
{"formula": "VSb2O5", "space_group": "Pnma", "property": "lattice thermal conductivity", "of": {"temperature_K": 600}, "method": {"name": "the phonons' Boltzmann equation with three-phonon, four-phonon and isotope scattering but none by spins, and wave-like tunnelling between branches, on forces from r²SCAN+U", "program": "The DFT code, phono3py 4.13 and FourPhonon 1.3, with our own scripts for the force constants", "known_error": "In our test of r²SCAN near 300 K on 7 crystals with such strongly damped phonons, it was typically a factor of 1.4 from the measured value, and mostly too low. None of those was a metal or a magnet, or held hydrogen."}, "notes": ["The conductivity is a mean over directions, for the perfect lattice as it is at 0 K, whether or not that survives to this temperature.", "The force constants were fitted to the forces in 22 randomly displaced supercells, with Born charges found by perturbation theory with PBEsol+U, on the crystal as relaxed in that, with a U of 2.4 eV on V.", "The strongest bonds set the cubic forces' share, which says little of a loosely held atom.", "The carriers' medians are weighted by the heat that each mode carries, and that of the free path needn't be the product of the other two. These medians follow whichever modes still carry the heat, so more scattering can raise them.", "The carriers' speed along a direction is only its part that way, and the figures that name no direction are of the mean.", "Branches are counted from the lowest at each wavevector.", "The phonons' mesh has 147 wavevectors, and a listed mode's share of the heat is that of all its equivalent wavevectors together. The modes nearest Γ also stand for the longer waves that the mesh misses, so their shares, and those of the lowest frequencies, depend on the mesh. The four-phonon rates are sampled at random, so the lifetime and share of a mode that is scattered mostly that way can be far off.", "Tunnelling between branches is in the conductivity, and is left out of the shares of the heat and of the medians.", "An element's sites are numbered in the order in which the structure lists them.", "The heat capacity and the diffusivity too are the vibrations' alone.", "Wavevectors q are in the reciprocal axes of the conventional cell.", "The values leave out spin–orbit coupling.", "The remaining notes are on the crystal's structure and ground state.", "r²SCAN+U can choose the wrong magnetic order, or give one to a crystal that really has none.", "A U can give moments to a compound with one d electron that really has none, as it does the metal SrVO₃, and VO₂, whose ions really pair."], "caution": "Some of these results are doubtful; see the notes after them.", "structure": {"cell": {"a": 5.511, "b": 17.935, "c": 4.875}, "sites": [["V", "4c", 0.1723, 0.25, 0.1208], ["Sb", "8d", 0.1777, 0.5891, 0.9678], ["O", "4c", 0.1586, 0.25, 0.7936], ["O", "8d", 0.0763, 0.6787, 0.7426], ["O", "8d", 0.1342, 0.0439, 0.1604]], "relaxed_in": "r²SCAN+U (U = 1 eV on V)", "starting_structure": "a measured one from the Crystallography Open Database"}, "values": {"conductivity_W_per_m_K": 1.5, "conductivity_by_axis_W_per_m_K": {"a": 2.6, "b": 1.2, "c": 0.67}, "isotopically_pure_conductivity_W_per_m_K": 1.5, "conductivity_in_100_nm_grains_W_per_m_K": 1.3, "conductivity_by_axis_within_one_100_nm_grain_W_per_m_K": {"a": 2.3, "b": 1.1, "c": 0.63}, "frequency_below_which_heat_is_carried_in_100_nm_grains_cm-1": {"50%": 58, "90%": 380}, "percent_of_heat_by_the_lowest_three_branches_in_100_nm_grains": 30, "lattice_thermal_diffusivity_mm2_per_s": 0.58, "isochoric_heat_capacity_MJ_per_m3_K": 2.54, "heat_carriers": {"median_free_path_nm": 5.1, "median_speed_km_per_s": 2.0, "median_lifetime_ps": 2.9, "percent_of_heat_capacity_that_carries_half_the_heat": 1.7}, "heat_carriers_along_the_best_direction": {"median_speed_km_per_s": 1.9, "median_lifetime_ps": 2.4, "percent_of_heat_capacity_that_carries_half_the_heat": 1.8}, "heat_carriers_along_the_worst_direction": {"median_speed_km_per_s": 1.1, "median_lifetime_ps": 3.1, "percent_of_heat_capacity_that_carries_half_the_heat": 0.82}, "frequency_below_which_heat_is_carried_cm-1": {"50%": 51, "90%": 355}, "percent_of_heat_by_frequency_cm-1": {"0 to 100": 65, "100 to 200": 9, "200 to 300": 12, "300 to 400": 6, "400 to 500": 3, "500 to 600": 2, "over 600": 3}, "percent_of_heat_by_branch": {"1": 14, "2": 12, "3": 7, "4": 7, "5": 11, "6": 3, "7 to 96": 46}, "modes_that_carry_the_most_heat": [{"branch": 5, "at": "q = (1/7, 0, 0)", "equivalent_wavevectors": 2, "frequency_cm-1": 38, "speed_km_per_s": 3.7, "lifetime_ps": 13, "percent_of_heat": 4.0}, {"branch": 1, "at": "q = (1/7, 0, 0)", "equivalent_wavevectors": 2, "frequency_cm-1": 20, "speed_km_per_s": 2.3, "lifetime_ps": 29, "percent_of_heat": 3.3}, {"branch": 2, "at": "q = (0, 1/3, 0)", "equivalent_wavevectors": 2, "frequency_cm-1": 17, "speed_km_per_s": 2.7, "lifetime_ps": 29, "percent_of_heat": 3.0}, {"branch": 5, "at": "q = (1/7, 0, 1/7)", "equivalent_wavevectors": 4, "frequency_cm-1": 45, "speed_km_per_s": 3.0, "lifetime_ps": 8.5, "percent_of_heat": 2.9}, {"branch": 2, "at": "q = (1/7, 0, 0)", "equivalent_wavevectors": 2, "frequency_cm-1": 24, "speed_km_per_s": 2.5, "lifetime_ps": 19, "percent_of_heat": 2.7}, {"branch": 4, "at": "q = (0, 1/3, 0)", "equivalent_wavevectors": 2, "frequency_cm-1": 26, "speed_km_per_s": 3.9, "lifetime_ps": 9.9, "percent_of_heat": 2.1}, {"branch": 3, "at": "q = (1/7, 1/3, 1/7)", "equivalent_wavevectors": 8, "frequency_cm-1": 34, "speed_km_per_s": 2.4, "lifetime_ps": 5.6, "percent_of_heat": 2.1}, {"branch": 4, "at": "q = (0, 1/3, 1/7)", "equivalent_wavevectors": 4, "frequency_cm-1": 29, "speed_km_per_s": 3.0, "lifetime_ps": 5.2, "percent_of_heat": 1.9}], "heat_capacity_weighted_anharmonic_linewidth_percent_of_frequency": 5.5, "that_linewidth_without_four_phonon_scattering_percent": 3.5, "cubic_forces_at_classical_thermal_displacements_percent_of_harmonic": 22, "four_phonon_percent_of_heat_carrying_phonons_scattering": 24, "tunnelling_percent_of_conductivity": 28}, "ground_state": {"method": "r²SCAN+U", "program": "dft", "energy_above_hull_meV_per_atom": 15, "magnetic_order": "antiferromagnetic"}, "notes_on_the_results": {"notes": ["The forces are those of the antiferromagnetic state that was calculated, at 0 K. Its spins or orbitals then have less symmetry than the crystal, so the fit averages the force constants over their domains, and misses the harmonic forces by 0.3%. Heat that the spins carry is left out, and so is their scattering of phonons. That scattering would lower the lattice's part, above all where the spins are disordered. In our test at 300 K, MnF₂, MnO and MnTe, and NiO and Fe₂O₃ with a U, came out at 0.7 to 1.4 times their measured conductivities, but Cr₂O₃ at 3.4 times.", "The conductivity would be 34% higher without four-phonon scattering, and 2% lower in the relaxation-time approximation.", "Our own correction for the longest sound waves, which phono3py's mesh samples poorly, gives 9% of the conductivity.", "The grains' walls are taken to scatter every phonon. The conductivity in grains includes 0.41 W/(m K) of tunnelling, which was calculated again with the walls' scattering added to the modes' widths. The values by axis within one grain include tunnelling.", "Tunnelling isn't calculated again for the mean values without four-phonon scattering and with one isotope of each element, but is held at 0.41 W/(m K).", "By the fitted force constants, the lowest optical mode at Γ is 27 cm⁻¹, moving the atoms mostly along c, with 76% of its kinetic energy on Sb and 22% on O (14% on O3); and the lowest mode of the waves that double the cell, at q = (0, 1/2, 0), is 14 cm⁻¹, moving the atoms mostly along c, with 66% of its kinetic energy on Sb, 22% on O and 12% on V. Under 40 cm⁻¹ the fit can be off by tens of cm⁻¹, and can hide a weak instability. A mode can be low because its atoms are heavy, so these shares needn't show which atom is held most loosely.", "At 600 K its phonons are strongly damped. Heat then also shifts their frequencies, which is left out, and can change the value by a third or more.", "In its harmonic spectrum, by frozen waves, a mode at Γ or on the zone's boundary is too soft, beside the calculation's noise, to be sure of its frequency or that it's real."]}, "run_times": {"this_property": ["Drawing of randomly displaced supercells: 6 s on 4 vCPUs (AMD EPYC).", "r²SCAN+U single point, 26 runs (spin-polarised): from 79 s (192 atoms, 2 k-points) to 5.1 min (320 atoms, 2 k-points) on 16 vCPUs (AMD EPYC), summing to 77 min.", "PBEsol+U single point, 3 runs (64 atoms, spin-polarised): from 16 s (12 k-points) to 54 s (48 k-points) on 16 vCPUs (AMD EPYC), summing to 89 s.", "PBEsol+U search for the lowest filling of the orbitals (64 atoms, 9 k-points, spin-polarised, light settings): 15 s on 16 vCPUs (AMD EPYC).", "PBEsol+U relaxation (64 atoms, 12 k-points, spin-polarised, 10 steps): 48 s on 16 vCPUs (AMD EPYC).", "PBEsol+U single point with band energies, 2 runs (64 atoms, 48 k-points, spin-polarised): 73 s (bands at 30 k-points) and 1.7 min (bands at 35 k-points) on 16 vCPUs (AMD EPYC).", "PBEsol+U DFPT permittivity and Born charges with their ground state (64 atoms, 18 k-points, further k-points of its own for the field's response, spin-polarised): 3.5 min on 16 vCPUs (AMD EPYC).", "phono3py and FourPhonon, phonon Boltzmann transport with three-phonon scattering and randomly sampled four-phonon processes, after a fit of force constants to given forces (32 atoms, 147 three-phonon q-points): 8.1 min on 16 vCPUs (AMD EPYC).", "Together these used 25 vCPU-hours."]}}